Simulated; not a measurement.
{"formula": "BiMgF5", "space_group": "C2/c", "property": "electric field gradients and quadrupole couplings", "method": {"name": "r²SCAN", "program": "dft", "known_error": "In our tests on 74 crystals, 83 quadrupole couplings of various elements lay typically 10% from the measured ones, and within 25% four times in five, though small ones can be far off."}, "notes": ["The gradients are for atoms at rest. Vzz is the tensor's principal value of largest size. A coupling is the size of eQVzz/h, for the isotope's tabulated quadrupole moment Q (Stone, IAEA, INDC(NDS)-0833, 2021, and for Bi arXiv:2503.19488). A site's number counts its element's sites in the structure's order. The gradients are calculated with harder PAW data than usual, which can change the gradients at elements other than Bi by about a tenth.", "Spin–orbit coupling is left out, which can move the gradients at and beside Bi. In our tests it moved some heavy elements' by next to nothing, and Bi's in Bi₂Se₃ by over half.", "The remaining notes are on the crystal's structure and ground state.", "Without spin–orbit coupling, the gap in r²SCAN of a compound of Pb, Bi or Po can be far wider than the real one, as it is in PbTe and Bi₂Te₃.", "With spin–orbit coupling a gap in r²SCAN is usually too narrow, so it needn't be nearer the real one than the gap without."], "caution": "Some of these results are doubtful; see the notes after them.", "structure": {"cell": {"a": 9.099, "b": 6.634, "c": 7.668, "beta": 114.81}, "sites": [["Bi", "4e", 0, 0.4455, 0.25], ["Mg", "4a", 0, 0, 0], ["F", "4e", 0, 0.0831, 0.25], ["F", "8f", 0.002, 0.3018, 0.9577], ["F", "8f", 0.2353, 0.006, 0.6182]], "relaxed_in": "r²SCAN", "starting_structure": "a calculated one from the Alexandria database"}, "values": {"sites": {"Bi": {"Vzz_1e21_V_per_m2": -20.8, "asymmetry": 0.34, "Vzz_axis": "towards a neighbouring F", "isotope": "209Bi", "quadrupole_coupling_size_MHz": 212, "highest_NQR_line_MHz": 35.0}, "Mg": {"Vzz_1e21_V_per_m2": 1.22, "asymmetry": 0.95, "isotope": "25Mg", "quadrupole_coupling_size_MHz": 5.86, "highest_NQR_line_MHz": 1.56}, "F1": {"Vzz_1e21_V_per_m2": -5.32, "asymmetry": 0.08}, "F2": {"Vzz_1e21_V_per_m2": -6.08, "asymmetry": 0.66}, "F3": {"Vzz_1e21_V_per_m2": 7.64, "asymmetry": 0.04}}}, "ground_state": {"method": "r²SCAN", "program": "dft", "energy_above_hull_meV_per_atom": 61, "magnetic_order": "none"}, "notes_on_the_results": {"notes": ["By Löwdin's projections, Bi's p orbital along the axis of Vzz holds 0.40 electrons, and the two across it 0.40 each on average. These counts move charge from anions to cations, so they compare only between sites with like neighbours, and to about 0.03 electron. In our tests an imbalance of under 0.2 electron followed the gradient poorly.", "Where the asymmetry is near 1, Vzz's sign and axis say little.", "The remaining notes are on the crystal's structure and ground state.", "Learned potentials relaxed some other structures of this formula and put them higher, and DFT didn't calculate them, so one may still be lower."]}, "run_times": {"this_property": ["r²SCAN single point with electric field gradients (14 atoms, 192 k-points, 800 eV cutoff): 32 s on 4 vCPUs (AMD EPYC).", "r²SCAN single point (14 atoms, 192 k-points): 24 s on 4 vCPUs (AMD EPYC).", "Together these used 3.7 vCPU-minutes."]}}